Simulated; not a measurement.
{"subject": "Diffusion of one Pb adatom on Nb(110)", "series": ["Adatoms on Nb(110), in which the adatom changes", "Pb adatoms on metals' bcc (110) faces, in which the substrate's metal changes"], "substrate": "The cell has Nb₆₄ and one adatom, in 11.41 × 11.41 Å at 109°, and is 22.5 Å high. It was cut from the bcc crystal (a = 3.294 Å in r²SCAN+rVV10), with close-packed rows along x, and its lowest 32 atoms are held. The clean slab was relaxed in each semilocal method, also from one random shake, which found nothing lower by over 0.02 eV. No other reconstruction was tried, whatever the real face does.", "method": {"r²SCAN+rVV10": "Plane-wave PAW in the DFT code, with a cutoff of 450 eV (the middle of a smooth one), 3 × 3 k-points centred on Γ, Gaussian smearing of 0.15 eV extrapolated to zero, and a dipole correction. Sites and saddles were run without spin, unless a test of each found a lower magnetic state. Each site and saddle is converged to 0.03 eV/Å on DFT's own forces, and each saddle's DFT curvature along its path is negative or nearly zero, unless a doubt says otherwise. Forces had an SCF tolerance of 1e-6 eV an atom, which is looser than the default. Each energy had the default, and the program's search for lower electronic states.", "PBEsol": "Converged in the same way at its own lattice constant (-0.7%), with a cutoff of 420 eV. Its points began at r²SCAN+rVV10's, and it had no search of its own for other sites or paths.", "RPBE": "Converged in the same way at its own lattice constant (+1.1%), with a cutoff of 420 eV. Its points began at r²SCAN+rVV10's, and it had no search of its own for other sites or paths.", "search": "The learned potential PET-MAD-S v1.6.0, corrected to this case's 13 r²SCAN+rVV10 points, proposed the structures. From 6 unlike places it found 1 site and traced 2 paths between sites, and 4 exchanges with one surface atom, of which DFT followed the lowest if it came within about 0.6 eV of the hops. Every energy here is DFT's, but which sites a saddle joins, and the stability of each point in other directions, rest on that corrected potential. An exchange that DFT didn't follow can still end far below the adatom's lowest site.", "left_out": "The energies have no zero-point or thermal part, and no spin–orbit coupling. The cell is neutral, and the surface has no defects but those named."}, "known_errors": ["Against 87 measured barriers on flat faces, mostly of metals, r²SCAN+rVV10's median error is 26% (0.08 eV), more often too high than too low, which misses our mark of 20%. Between cases that share an adatom or a substrate and differ by over 0.1 eV, it has the right order in 169 of 186 pairs, with a mean error of 47% of the mean difference. The measurements have errors too, and those of different laboratories sometimes differ severalfold. On the 67 that all three have, the median errors are 25% in r²SCAN+rVV10, 26% in PBEsol and 19% in RPBE.", "Against 26 measured adsorption energies of metal atoms, nearly all on metals, r²SCAN+rVV10's median error is 26% (0.53 eV; always guessing the measured median gives 15%), and it binds too strongly in 21. That misses our mark of 10%.", "A harder search from other starts, begun on another potential, was made for 24 random cases of this sort. It changed none of 31 barriers by over 0.03 eV, and 2 more had a value in only one of the searches. Rearranged structures are only met by chance, and it met one over 0.1 eV below the usual search's lowest in 1 of those cases. In one its lowest site was 1.6 eV (20%) higher.", "In 15 random cases on flat metals, two more layers with a finer k-mesh and more vacuum changed barriers by a mean of 0.01 eV (2% of their mean size) and at most 0.03 eV, and adsorption energies by a mean of 0.04 eV (1% or less of their mean size) and at most 0.14 eV. In 1 case the larger cell gave no barrier. In one more the two cells' lowest sites were unlike structures, 2.8 eV apart.", "In 11 random cases on flat metals, a wider cell changed barriers by a mean of 0.01 eV (3% of their mean size) and at most 0.07 eV, and adsorption energies by a mean of 0.04 eV (1% of their mean size) and at most 0.11 eV. In one more the two cells' lowest sites were unlike structures, 1.1 eV apart."], "meanings": "An adsorption energy is from the clean slab and the free atom, and is negative where the atom binds. A barrier for hopping is the highest saddle on the lowest route that was found from the adatom's lowest site to a copy of it, less that site's energy. A structure counts as rearranged, and not as a site, if an atom of the slab has left its place, or if the adatom lies over 2 Å below where it would touch the slab from above (by covalent radii).", "energies_eV": {"barrier for hopping, in the easiest direction": {"r²SCAN+rVV10": 0.171, "PBEsol": 0.192, "RPBE": 0.148}, "adsorption energy": {"r²SCAN+rVV10": -3.825, "PBEsol": -3.956, "RPBE": -3.193}}, "agreement_between_methods": ["The barrier for hopping spans 0.044 eV among these 3 methods, or 26% of their mean size.", "The adsorption energy spans 0.763 eV among these 3 methods, or 21% of their mean size.", "They agree on the sign of each energy that more than one of them gives."], "rates_per_second": {"about": "At 25, 100, 250 and 400 °C, for crossing one copy of that saddle from the site that its barrier counts from, by transition-state theory with no tunnelling or recrossing. Every method takes r²SCAN+rVV10's prefactors, which treat the adatom alone, on a held slab, as a quantum harmonic oscillator. The prefactors haven't been checked against measurements, and an error of 0.1 eV in a barrier changes a rate 49-fold at 25 °C and 5.6-fold at 400 °C.", "hopping, in the easiest direction": {"prefactor": "8.3e11, 8.3e11, 8.3e11, 8.3e11 (from vibrations of 0.7, 1.4 and 2.6 THz at the site, and 1.1 and 2.7 THz across the saddle)", "note": "The barrier is under 3 kT from 400 °C in r²SCAN+rVV10 and RPBE. The motion is then no longer by separate hops, and the rate is only a scale.", "r²SCAN+rVV10": "1.1e9, 4.1e9, 1.9e10, 4.4e10", "PBEsol": "4.7e8, 2.1e9, 1.2e10, 3.0e10", "RPBE": "2.6e9, 8.3e9, 3.1e10, 6.5e10", "fastest_over_slowest": "5.5, 3.9, 2.7, 2.1"}}, "routes_in_r²SCAN+rVV10": {"barrier for hopping, in the easiest direction": "Routes of this height span the whole plane. On the corrected potential one of them has 1 move, of 2.9 Å, and advances by (2.9, 0.0) Å."}, "sites_and_saddles_in_r²SCAN+rVV10": {"lowest site": {"place": "a long bridge (the lattice's own site)", "nearest_neighbours_A": "2 Nb at 2.92, 1 Nb at 3.30, 1 Nb at 3.31", "height_over_the_clean_slab's_outermost_atom_A": 2.38, "most_displaced_atom_of_the_slab": "Nb, by 0.06 Å", "adatom's_Bader_charge_e": -0.23, "adatom's_Hirshfeld_moment_muB": 0.0, "change_in_the_work_function_eV": -0.03, "atoms_around_the_adatom_A": "Pb 0.00 0.00 0.00; Nb -0.98 -1.37 -2.39; Nb 0.97 1.39 -2.39; Nb 1.89 -1.34 -2.35; Nb -1.90 1.35 -2.35; Nb -0.01 0.01 -4.58"}, "saddle of the hop": {"energy_over_the_lowest_site_eV": 0.171, "place": "a short bridge", "nearest_neighbours_A": "2 Nb at 2.92", "height_over_the_clean_slab's_outermost_atom_A": 2.44, "most_displaced_atom_of_the_slab": "Nb, by 0.10 Å", "adatom's_Bader_charge_e": -0.18, "adatom's_Hirshfeld_moment_muB": 0.0, "change_in_the_work_function_eV": -0.08, "adatom's_rough_share_of_the_motion_along_the_path": 0.98, "atoms_around_the_adatom_A": "Pb 0.00 0.00 0.00; Nb -0.52 1.42 -2.50; Nb 0.52 -1.42 -2.50; Nb 2.34 1.31 -2.38; Nb -2.34 -1.31 -2.38; Nb -3.35 1.36 -2.43; Nb 3.35 -1.36 -2.43"}}, "clean_surface": {"work_function_eV": {"r²SCAN+rVV10": 4.67, "PBEsol": 4.6, "RPBE": 4.35}, "top_layer's_d_band_centre_from_the_Fermi_level_eV": {"r²SCAN+rVV10": {"Nb": 0.98}}}, "free_atom": {"moment_muB": {"r²SCAN+rVV10": 2.0, "PBEsol": 2.0, "RPBE": 2.0}, "has_fractional_occupations_in": ["PBEsol"]}, "run_times": ["r²SCAN+rVV10 relaxation of a bulk metal in the DFT code (1 atoms): 10 s on 8 vCPUs (AMD EPYC).", "r²SCAN+rVV10 relaxation of a clean slab (64 atoms): 424 s on 16 vCPUs (AMD EPYC).", "search for sites and paths on the learned potential PET-MAD-S v1.6.0 (65 atoms): 107 s on 8 vCPUs (Intel Xeon).", "r²SCAN+rVV10 single points that steer the search in the DFT code, 2 runs (65 atoms): 13 to 20 s each on one H100.", "search for sites and paths on the learned potential PET-MAD-S v1.6.0, corrected to the DFT points so far, 2 runs (65 atoms): 193 to 282 s each on 8 vCPUs (AMD EPYC).", "r²SCAN+rVV10 points that settle a minimum, and its search for lower states, in the DFT code (65 atoms): 56 s on one H100.", "r²SCAN+rVV10 points that settle a saddle, and its search for lower states, in the DFT code (65 atoms): 51 s on one H100.", "r²SCAN+rVV10 single point of a clean slab, with the search for lower states, in the DFT code (64 atoms): 1,320 s on 16 vCPUs (Intel Xeon).", "r²SCAN+rVV10 states of a free atom in the DFT code (1 atoms): 122 s on 8 vCPUs (AMD EPYC).", "r²SCAN+rVV10 single points for the adatom's vibrations in the DFT code, 2 runs (65 atoms): 24 to 25 s each on one H100.", "PBEsol relaxation of a bulk metal in the DFT code (1 atoms): 8 s on 8 vCPUs (AMD EPYC).", "PBEsol relaxation of a clean slab, 2 runs (64 atoms): 22 to 318 s each on 16 vCPUs (AMD EPYC).", "PBEsol single point of a clean slab, with the search for lower states, in the DFT code (64 atoms): 333 s on 16 vCPUs (AMD EPYC).", "PBEsol states of a free atom in the DFT code (1 atoms): 67 s on 8 vCPUs (AMD EPYC).", "PBEsol points that settle a minimum, and its search for lower states, in the DFT code (65 atoms): 46 s on one H100.", "PBEsol points that settle a saddle, and its search for lower states, in the DFT code (65 atoms): 43 s on one H100.", "RPBE relaxation of a bulk metal in the DFT code (1 atoms): 8 s on 8 vCPUs (AMD EPYC).", "RPBE relaxation of a clean slab, 2 runs (64 atoms): 37 to 348 s each on 16 vCPUs (AMD EPYC).", "RPBE single point of a clean slab, with the search for lower states, in the DFT code (64 atoms): 356 s on 16 vCPUs (AMD EPYC).", "RPBE states of a free atom in the DFT code (1 atoms): 34 s on 8 vCPUs (AMD EPYC).", "RPBE points that settle a minimum, and its search for lower states, in the DFT code (65 atoms): 39 s on one H100.", "RPBE points that settle a saddle, and its search for lower states, in the DFT code (65 atoms): 46 s on one H100."]}